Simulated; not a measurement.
{"property": "core-level binding energies and their shifts (XPS)", "surface": "bare GaAs(110)", "species": "Ta(NMe2)5 (pentakis(dimethylamido)tantalum), adsorbed whole. Its Ta is bonded to 1 As of the surface; 1 of its N is bonded to 1 Ga of the surface.", "structure_from": "r²SCAN+rVV10 in our DFT code relaxed it, after a search with a learned potential. It's the lowest structure found in which the adsorbate stays whole, and its reactions, which may lead lower, weren't searched for. In that functional it lies at -1.37 eV from the clean slab and the free adsorbate.", "series": ["Core levels after adsorption of compounds of Ta on bare GaAs(110), changing the ligands", "Core levels after adsorption of Ta(NMe2)5 on the bare (110) faces of zinc-blende semiconductors, changing the compound"], "slab": "The slab was cut from the bulk crystal, with 5 atomic layers and a bare, relaxed back. The lowest 2 are held. Here its cell has 30 Ga, 30 As, Ta, 10 C, 5 N and 30 H in all, on 1.35 nm², which makes 0.74 of the added species per nm².", "definition": "A binding energy is the energy that takes one electron out of that atom's core shell, with the other electrons relaxed and the nuclei held, as in the main line of an X-ray photoelectron spectrum (XPS). It counts from the clean face's vacuum level, with the substrate's own lines held where they are on the clean face, as spectra are aligned in practice. A measured spectrum counts from the sample's Fermi level, and so lies several eV lower, so it's the distances between the lines here, the substrate's included, that compare with one. A shift is this line less the other, so that a positive one is a higher binding energy. Its initial-state part is the change in the depth of the shell's Kohn–Sham level without a hole, and its final-state part is the rest, which is negative where the hole is better screened. Satellites, multiplets and vibrations are left out.", "method": "Plane-wave PAW DFT in VASP 6.6.1, in r²SCAN, HSE06 and PBEsol, all on that one structure, with a cutoff of 450 eV, real-space projectors, Gaussian smearing of 0.05 eV, a shifted 2×2 mesh, and the Coulomb kernel cut off across the vacuum. The PAW files are Ga_d, As_GW, Ta_pv, C, N_GW and H. Each energy is the difference of two self-consistent total energies, with and without the hole (ΔSCF). The hole is spherical and has no spin, and the rest of the core is frozen. The runs have no spin. The electron leaves the slab. Our own classical correction turns the thin slab, with a hole in every cell, into a thick solid with one hole. It treats the hole as a charge in a layered dielectric (after Komsa and Pasquarello, Phys. Rev. Lett. 110, 095505, 2013), whose permittivity is the slab's own answer to a field in r²SCAN. With a hole the bands' fillings are held, with few or no empty bands, so VASP's warnings of too few bands and of their order are expected. The energy is minimised until a step gains under 3 meV, or for at most 16 steps (twice, if those still gain over 30), in PBEsol from the ground state's orbitals, and then in each other functional from the last one's. That aims at the state which grows out of the ground state, though where the hole pulls an empty level down, electrons can drift into it. HSE06 took one point of that mesh, plus r²SCAN's change from there to the whole mesh. Charges are Bader's, from critic2, and count the hole's own. They're only a rough guide to a shift, since a hole makes its atom's basin swell, and the border between two atoms of one element moves easily. So a species' gain of Bader electrons overstates what the hole draws from the slab, most of all where its atom is bonded to the surface. A bond here is a distance within about 0.4 Å of the sum of two covalent radii.", "scale": "The calculation gives only differences, so each functional is made to match one measured line of each element, which no shift depends on: Ta 4f7/2 at 21.6 eV from the Fermi level in tantalum (as given by the X-Ray Data Booklet), with HSE06 made to match r²SCAN on TaCl5 gas instead; N 1s at 405.52 eV in NH3 gas (as given by Jana and Herbert, 2023); C 1s at 290.84 eV in CH4 gas (as given by Wang and Chong, 2025); Ga 2p3/2 at 1116.4 eV from the Fermi level in gallium (as given by the X-Ray Data Booklet), with HSE06 made to match r²SCAN on GaMe3 gas instead; As 3d5/2 at 41.7 eV from the Fermi level in arsenic (as given by the X-Ray Data Booklet), with HSE06 made to match r²SCAN on AsH3 gas instead. ", "known_errors": "Our lab check was on bare and ended faces of Si, Ge, diamond and SiC, small organic molecules on Si and Ge, and bare III–V faces. r²SCAN missed 31 measured shifts between two lines of one element in one sample by 0.12 eV on average, or 25% of their mean size (HSE06 by 0.12 eV and PBEsol by 0.14 eV), and by 0.6 at most, and had the right sign in 24 of the 25 of 0.2 eV or more. It missed 6 distances between lines of unlike elements by 0.17 eV on average, or 0.06% (HSE06 by 0.16 eV and PBEsol by 0.24 eV), and by 0.3 at most. In a change of those from one species or surface to another it missed by 0.23 eV, or 25% of the changes' mean size. That met our own marks. It had no case like this one, with such a species on this sort of substrate, so these values' errors may be larger. A transition metal's own line in a compound is less sure: r²SCAN missed 6 measured shifts of Ti, Cr, Fe and Co between gases by 0.45 eV on average, or 18% (HSE06 by 0.30 eV). The scale of Ta, Ga and As is set in a metallic crystal, and carries over to other materials less well. On such scales r²SCAN's binding energies of gases were off from measurements by -0.1 to +0.1 eV for Sn, -1.2 to -0.3 eV for Ti, -1.1 to -0.3 eV for Cr, +0.3 to +0.4 eV for Fe and +0.2 to +0.9 eV for Co (at most 0.3%), and no other element was tested. A distance between such a line and another element's has that error too, and shifts between like compounds should be surer. On the molecules by which we chose the PAW files, r²SCAN's shifts differed on average from those of all-electron PySCF, whose whole core relaxes, by 0.19 eV for Ta (6%; 3 molecules; 0.07 eV in the final-state part alone), 0.04 eV for N (1%; 8 molecules; 0.02 eV in the final-state part alone), 0.05 eV for C (1%; 10 molecules; 0.03 eV in the final-state part alone), 0.04 eV for Ga (2%; 4 molecules; 0.29 eV in the final-state part alone) and 0.07 eV for As (3%; 3 molecules; 0.03 eV in the final-state part alone). In tests on a few insulators and semiconductors, a line moved by 0.03 eV on average and 0.16 at most with the holes twice as far apart, at the same coverage (21 holes, in PBEsol); by 0.03 eV on average and 0.10 at most with a thicker slab (9 holes, in PBEsol); by 0.01 eV on average and 0.08 at most with a finer k-mesh (15 holes, in PBEsol); by 0.03 eV on average and 0.13 at most with a cutoff of 600 eV and exact projectors (9 holes, in r²SCAN). Between our thin slabs of one compound, the distance of the substrate's own lines from each other varies by up to about 0.4 eV (0.7 in SrTiO₃). No shift of a surface species from a free molecule was checked against measurements, and such a one also has the error of the face's vacuum level. The lines are for this coverage, and include the field of the species in the other cells. In three PBEsol tests outside metals, a quarter of the coverage moved a line by 0.14 to 0.37 eV, or 14 to 27% of the species' change to the vacuum level. A line also depends on its structure: bonds 0.02 Å shorter moved one molecule's Hf 4f by 0.22 eV.", "substrate": {"about": "Its own lines are of a hole on one atom near the clean slab's middle, which is only 4 Å under its outermost atoms, moved by their initial-state shifts to the mean of that element's atoms there.", "binding_energy_eV": {"Ga 2p3/2": {"r²SCAN": 1121.82, "HSE06": 1121.84, "PBEsol": 1121.66}, "As 3d5/2": {"r²SCAN": 45.7, "HSE06": 45.74, "PBEsol": 45.76}}, "electronic_permittivity_in_the_slab's_middle_in_r²SCAN": 11.7, "change_of_the_vacuum_level_from_the_clean_face's_in_r²SCAN_eV": -1.15}, "lines": [{"line": "Ta 4f7/2", "atom": "Ta1", "which_is": "Ta in Ta(NMe2)5, bonded to 5 N, and to As of the surface", "atoms_like_it_with_itself": 1, "bond_lengths_ang": {"N": [1.99, 2.02, 2.04, 2.07, 2.38], "surface As": [2.99]}, "height_over_the_clean_face's_outermost_heavy_atom_ang": 2.8, "binding_energy_eV": {"r²SCAN": 29.68, "HSE06": 29.61, "PBEsol": 29.15}, "shifts": [{"from": "free Ta(NMe2)5's Ta bonded to 5 N", "eV": {"r²SCAN": 0.31, "HSE06": 0.27, "PBEsol": 0.25}, "initial-state_part_in_r²SCAN_eV": 1.69, "final-state_part_in_r²SCAN_eV": -1.38}], "in_r²SCAN": {"bader_charge_without_and_with_the_hole_e": [2.51, 2.18], "species'_gain_of_bader_electrons_with_the_hole": 0.28, "correction_for_the_hole's_images_already_included_eV": 2.78}}, {"line": "N 1s", "atom": "N2", "which_is": "N in Ta(NMe2)5, bonded to 2 C and Ta, and to Ga of the surface", "atoms_like_it_with_itself": 1, "bond_lengths_ang": {"C": [1.47, 1.48], "Ta": [2.38], "surface Ga": [2.03]}, "height_over_the_clean_face's_outermost_heavy_atom_ang": 1.7, "binding_energy_eV": {"r²SCAN": 403.15, "HSE06": 403.19, "PBEsol": 403.28}, "shifts": [{"from": "free Ta(NMe2)5's N bonded to 2 C and Ta (the mean of 5 such atoms, at 402.88 eV in r²SCAN, which lie from 402.74 to 403.32)", "eV": {"r²SCAN": 0.27, "HSE06": 0.25, "PBEsol": 0.23}, "initial-state_part_in_r²SCAN_eV": 1.82, "final-state_part_in_r²SCAN_eV": -1.55}], "in_r²SCAN": {"bader_charge_without_and_with_the_hole_e": [-1.27, -1.2], "species'_gain_of_bader_electrons_with_the_hole": 0.29, "correction_for_the_hole's_images_already_included_eV": 2.6}}, {"line": "C 1s", "atom": "C3", "which_is": "C in Ta(NMe2)5, bonded to 3 H and N", "atoms_like_it_with_itself": 10, "bond_lengths_ang": {"H": [1.09, 1.1, 1.1], "N": [1.46]}, "height_over_the_clean_face's_outermost_heavy_atom_ang": 3.3, "binding_energy_eV": {"r²SCAN": 290.38, "HSE06": 290.35, "PBEsol": 290.33}, "shifts": [{"from": "free Ta(NMe2)5's C bonded to 3 H and N", "eV": {"r²SCAN": -0.29, "HSE06": -0.34, "PBEsol": -0.32}, "initial-state_part_in_r²SCAN_eV": 1.0, "final-state_part_in_r²SCAN_eV": -1.29}], "in_r²SCAN": {"bader_charge_without_and_with_the_hole_e": [0.44, -0.76], "species'_gain_of_bader_electrons_with_the_hole": 0.16, "range_of_the_like_atoms'_initial-state_shifts_from_this_one_eV": [-0.19, 0.39], "correction_for_the_hole's_images_already_included_eV": 2.84}}, {"line": "N 1s", "atom": "N4", "which_is": "N in Ta(NMe2)5, bonded to 2 C and Ta", "atoms_like_it_with_itself": 4, "bond_lengths_ang": {"C": [1.45, 1.45], "Ta": [2.02]}, "height_over_the_clean_face's_outermost_heavy_atom_ang": 3.1, "binding_energy_eV": {"r²SCAN": 402.86, "HSE06": 402.85, "PBEsol": 403.0}, "shifts": [{"from": "free Ta(NMe2)5's N bonded to 2 C and Ta (the mean of 5 such atoms, at 402.88 eV in r²SCAN, which lie from 402.74 to 403.32)", "eV": {"r²SCAN": -0.03, "HSE06": -0.09, "PBEsol": -0.06}, "initial-state_part_in_r²SCAN_eV": 1.33, "final-state_part_in_r²SCAN_eV": -1.36}], "in_r²SCAN": {"bader_charge_without_and_with_the_hole_e": [-1.23, -1.18], "species'_gain_of_bader_electrons_with_the_hole": 0.17, "range_of_the_like_atoms'_initial-state_shifts_from_this_one_eV": [-0.17, 0.31], "correction_for_the_hole's_images_already_included_eV": 2.82}}, {"line": "Ga 2p3/2", "atom": "Ga5", "which_is": "surface Ga bonded to 3 As, and to N of the species", "atoms_like_it_with_itself": 1, "bond_lengths_ang": {"As": [2.43, 2.45, 2.52], "species N": [2.03]}, "height_over_the_clean_face's_outermost_heavy_atom_ang": -0.2, "binding_energy_eV": {"r²SCAN": 1121.65, "HSE06": 1121.68, "PBEsol": 1121.47}, "shifts": [{"from": "the substrate's own line", "eV": {"r²SCAN": -0.17, "HSE06": -0.16, "PBEsol": -0.18}, "initial-state_part_in_r²SCAN_eV": -0.45, "final-state_part_in_r²SCAN_eV": 0.28}], "in_r²SCAN": {"bader_charge_without_and_with_the_hole_e": [0.9, 0.88], "correction_for_the_hole's_images_already_included_eV": 2.42}}, {"line": "As 3d5/2", "atom": "As6", "which_is": "surface As bonded to 3 Ga, and to Ta of the species", "atoms_like_it_with_itself": 1, "bond_lengths_ang": {"Ga": [2.41, 2.44, 2.45], "species Ta": [2.99]}, "height_over_the_clean_face's_outermost_heavy_atom_ang": -0.1, "binding_energy_eV": {"r²SCAN": 45.4, "HSE06": 45.45, "PBEsol": 45.48}, "shifts": [{"from": "the substrate's own line", "eV": {"r²SCAN": -0.3, "HSE06": -0.29, "PBEsol": -0.28}, "initial-state_part_in_r²SCAN_eV": -0.45, "final-state_part_in_r²SCAN_eV": 0.15}], "in_r²SCAN": {"bader_charge_without_and_with_the_hole_e": [-0.81, -0.81], "correction_for_the_hole's_images_already_included_eV": 2.42}}], "agreement_of_the_functionals": {"shifts_whose_sign_they_agree_on": 5, "shifts_whose_sign_they_disagree_on": 0, "other_shifts_within_0.1_eV_of_zero_in_one_or_more": 1, "their_mean_span": "0.04 eV, or 19% of the shifts' mean size"}, "clean_face's_top_atoms'_binding_energies_in_r²SCAN_eV": ["As bonded to 3 Ga, 0.0 Å deep: 45.49", "Ga bonded to 3 As, 0.7 Å deep: 1122.11"], "structure": {"about": "In Å, with z along the outward normal. The atoms with lines are numbered, and the rest of the species and the slab's nearest atoms follow.", "cell_ang": [[11.98, 0.0, 0.0], [0.0, 11.295, 0.0], [0.0, 0.0, 25.0]], "atoms": ["Ta1 0.00 0.00 0.00", "N2 1.32 -1.64 -1.10", "C3 2.76 1.44 0.48", "N4 -1.27 1.53 0.31", "Ga5 1.49 -1.01 -3.02", "As6 -0.61 0.24 -2.91", "N 1.47 1.39 -0.19", "C 1.36 2.58 -1.04", "H 2.84 2.37 1.07", "H 2.89 0.59 1.15", "H 3.59 1.44 -0.24", "H 0.38 2.63 -1.51", "H 2.13 2.55 -1.83", "H 1.53 3.49 -0.46", "C -2.65 1.56 -0.16", "C -0.96 2.84 0.87", "H -3.33 1.89 0.64", "H -2.96 0.59 -0.52", "H -2.75 2.27 -0.99", "H -1.13 3.64 0.13", "H 0.07 2.89 1.21", "H -1.63 3.05 1.72", "C 0.74 -2.99 -1.19", "C 2.64 -1.80 -0.46", "H -0.11 -3.00 -1.87", "H 0.39 -3.36 -0.22", "H 1.47 -3.70 -1.58", "H 2.53 -2.17 0.56", "H 3.17 -0.85 -0.44", "H 3.25 -2.52 -1.01", "C 0.88 0.49 2.88", "N 0.63 -0.47 1.82", "C 0.64 -1.81 2.37", "H 0.95 1.50 2.48", "H 1.82 0.27 3.41", "H 0.07 0.47 3.63", "H -0.05 -1.89 3.22", "H 0.33 -2.54 1.62", "H 1.64 -2.09 2.73", "C -2.28 -2.24 -0.76", "N -1.59 -1.32 0.11", "C -2.36 -1.25 1.35", "H -1.83 -2.29 -1.75", "H -2.27 -3.27 -0.37", "H -3.34 -1.97 -0.87", "H -3.39 -0.94 1.16", "H -2.41 -2.24 1.83", "H -1.92 -0.55 2.06", "Ga -2.62 -0.94 -3.52", "As 3.51 0.35 -2.92", "Ga -0.57 1.50 -5.01", "As 1.42 -2.70 -4.89", "As -0.62 5.76 -2.84", "Ga 1.42 4.66 -3.52", "As 3.42 5.84 -2.83", "As -4.60 0.27 -2.88", "Ga -0.54 -4.19 -4.94", "As 1.44 2.87 -5.11", "As -2.57 -2.79 -5.05", "Ga -2.63 4.64 -3.53"]}, "run_times": ["the ground state of a slab in VASP, in PBEsol and then r²SCAN, with its answer to a field (106 atoms): 1,231 s on 16 vCPUs (Intel Xeon).", "the ground state of a slab in VASP, in PBEsol and then r²SCAN and then HSE06 (106 atoms): 1,665 s on 16 vCPUs (Intel Xeon).", "a core hole of a slab in VASP, in PBEsol and then r²SCAN, 6 runs (106 atoms): 448 to 676 s each on 16 vCPUs (AMD EPYC, Intel Xeon).", "a core hole of a slab in VASP, in PBEsol and then r²SCAN and then HSE06, 6 runs (106 atoms): 1,041 to 1,425 s each on 16 vCPUs (AMD EPYC, Intel Xeon)."]}